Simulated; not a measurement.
{"property": "hyperfine couplings of a paramagnetic defect, as ESR and ENDOR would see them", "host": "silicon", "formula": "Si", "defect": "an interstitial Hf", "symbol": "Hf_i", "charge": 0, "spin_S": "1", "method": "Every coupling is calculated by DFT, and not measured, in the plane-wave PAW program VASP 6.6.1 (a patched build), with the tensors as in Szász, Hornos, Marsman and Gali (Phys. Rev. B 88, 075202). Each is under its method's name: the screened hybrid HSE06; DD-PBE0, an unscreened hybrid with a share of 1/ε∞ = 0.089 of exact exchange (with ε∞ from HSE06 in our DFT code); the meta-GGA r²SCAN; or the GGA PBEsol. With less exact exchange a trapped carrier tends to spread further. The cell has 216 sites, on r²SCAN's lattice from our DFT code, with the Γ point alone, a cutoff of 400 eV and the PAW files Hf_sv and Si_GW. The starting structure and the spin came from an earlier search over sites, shapes and spins, in r²SCAN and HSE06 in our DFT code. HSE06 relaxed it at that spin, aiming at forces under 0.05 eV/Å. Each method was then made self-consistent at that one structure and spin, from HSE06's orbitals. To show the one k-point's error, which is probably smaller in the hybrids, PBEsol was also run on a 2×2×2 Monkhorst–Pack mesh. It leaves out the frozen core's polarisation at Hf and Si. No quadrupole coupling is given for Hf, as the field gradient there depends too much on the PAW file or on spin–orbit coupling. No zero-field splitting is given, since this method can't give one for spins on heavier atoms or on separate anions. The calculation is scalar-relativistic, with no spin–orbit coupling, and so has no g shift and no orbital term. It has no vibrations either. Nuclear spins, moments and abundances are from EasySpin's table, after Stone (IAEA INDC(NDS)-0658 and 0650).", "lab_check": "Couplings of a host's own d metal, or of a guest like it, with spin in its d shell are hardly checked, and may be as poor as those of other transition metals. For transition-metal guests' own nuclei, the method missed its check against 28 measured couplings: HSE06's median error in a coupling's size was 39%, with 8 within 30%. DD-PBE0's was 39%, r²SCAN's 51% and PBEsol's 48%. Even the 16 d³ and d⁵ ions of V to Fe, which have little orbital moment, were all too small in size in HSE06, by 30 to 57%. The 5 d⁷ and d⁸ ions of Co, Ni and Cu, whose orbital term is left out, were all too large, by 15 to 216%. For nuclei other than transition-metal guests' own, the method passed its check against 73 measured couplings of 45 centres: HSE06's median error in a coupling's size was 7%, with 65 within 30%. DD-PBE0's was 7%, r²SCAN's 10% and PBEsol's 19%. HSE06's median error in 16 measured quadrupole couplings' sizes was 8%, and 58 of 71 centres had the point group of their source's model. Signs weren't checked, and many of the measured values were read from abstracts or from others' tables. Another 8 measured centres have no finished calculation.", "known_error": "In tests in HSE06 on a few centres, the largest coupling of the atom with the most spin changed by up to 7% in a cell twice as large (5 centres, in SiC, AlN, Si₃N₄ and HfO₂), by up to 3% with a higher cutoff and finer grids (9 centres), and by under 1% when relaxed further (10). In the first two of those tests, weaker couplings changed by up to 11% and 6%. All of those were at the Γ point. For five more centres in smaller cells of InGaZnO₄, In₂O₃ and ZnO, three of them at a mean-value point, the higher cutoff and finer grids changed none by over 4%. In narrower gaps the spin reaches further, and the errors are larger: for Se⁺ in Si, in PBEsol, 512 sites on a mesh changed the nearest Si's coupling by about 20%, and a weaker one by over a factor of two. Each PAW file was tested on a few small radicals or free ions, against all-electron X2C in PySCF in the same functional, with the coupling's operator by our own code. Each isotope below has VASP's error in a for the worst test with s-like spin, and for the worst with pure p or d spin, whose a comes from polarisation alone, where there was such a test. Those errors are percentages of the all-electron HSE06 value, and a positive one lies on the side away from zero. With p or d spin, much of r²SCAN's and PBEsol's difference from HSE06 in a is this error in the core's treatment, so b and the atoms' spins compare the functionals more fairly. The field gradients weren't tested in that way. Quadrupole couplings of B, Zn, Ga, Ge and In may be somewhat off. Searching 47 defects again, with three times the random moves, found a state that was over 0.1 eV lower at 5 of their 154 stable charges (3%), all in oxides.", "definitions": "Couplings are for H = S·A·I, with the state's whole spin S, and include the sign of the isotope's magnetic moment. The isotropic part a is the contact term. The axial part b is half of the dipolar principal value of largest size, so an axial tensor has a + 2b along its axis and a − b across it. At g = 2, 28.0 MHz splits a line by 1 mT. Vzz is the electric field gradient's principal value of largest size, and η is |Vxx − Vyy|/|Vzz|. In the methods other than HSE06, b and Vzz are from the principal values whose axes lie nearest to HSE06's. An atom's spin is the net spin, in electrons, of all the space that is nearer to it than to any other atom, so a vacancy's is shared among its neighbours. The parts by angular momentum are those within its PAW sphere, which misses much of a diffuse orbital and can take in some of a neighbour's. Places are in Å from the defect's middle. They and the axes are in the Cartesian frame of the primitive cell below. A small v is a vacancy.", "notes": ["Another state, with S = 0, was relaxed too, and in HSE06 lies 0.05 eV above this one, which is too close to tell which is the ground state.", "In PBEsol the largest coupling of the atom with the most spin differs between the one k-point and the mesh by 75% of the larger, so the other methods' values may be rough too.", "Spin lies in the d shell of Hf. Except in high-spin d⁵ and octahedral d³, the missing orbital term can change its couplings by up to a factor of three, or even their sign."], "structure_in_HSE06": {"in_words": "One Hf lies between the sites, with 10 Si at 2.47 to 2.82 Å.", "atoms_as_element_x_y_z_spin": ["Hf 0.00 0.00 0.00 0.51", "Si 1.43 1.43 -1.43 0.04", "Si -1.44 -1.44 -1.48 0.05", "Si 1.48 -1.44 1.44 0.05", "Si -1.44 1.48 1.44 0.05", "Si -0.01 -0.01 2.77 0.12", "Si -2.77 -0.01 0.01 0.12", "Si -0.01 -2.77 0.01 0.12", "Si -0.02 2.82 0.02 0.07", "Si 2.82 -0.02 0.02 0.07", "Si -0.02 -0.02 -2.82 0.07"]}, "spin_on_all_atoms_by_element": {"HSE06": {"Hf": 0.51, "Si": 1.5}, "DD-PBE0": {"Hf": 0.42, "Si": 1.58}, "r²SCAN": {"Hf": 0.46, "Si": 1.54}, "PBEsol": {"Hf": 0.31, "Si": 1.69}, "PBEsol on the mesh": {"Hf": 0.39, "Si": 1.61}}, "isotopes": {"¹⁷⁷Hf": {"I": "7/2", "γ/2π_MHz/T": 1.728, "Q_barn": 3.37, "natural_abundance_percent": 18.6, "tests_on_radicals": {"with pure d spin": "none", "with s-like spin": {"all_electron_a_in_HSE06_MHz": 511, "VASP's_error_percent": {"HSE06": 10, "r²SCAN": 10, "PBEsol": 12}}, "VASP's_error_in_b_in_HSE06_percent": -7}}, "²⁹Si": {"I": "1/2", "γ/2π_MHz/T": -8.465, "natural_abundance_percent": 4.6832, "tests_on_radicals": {"with s-like spin": {"all_electron_a_in_HSE06_MHz": -416, "VASP's_error_percent": {"HSE06": 1, "r²SCAN": -5, "PBEsol": 2}}, "with pure p spin": {"all_electron_a_in_HSE06_MHz": -145, "VASP's_error_percent": {"HSE06": 3, "r²SCAN": -15, "PBEsol": 8}}, "VASP's_error_in_b_in_HSE06_percent": -1}}}, "about_the_shells": "No symmetry was imposed on the runs. The approximate point group has those of the crystal's operations that keep the nearby atoms within 0.07 Å (0.2 Å in a flexible network, if its bonds match), and the main spins and their couplings within 15%, in HSE06 or on a mesh if one was run. Spins and tensors are averaged over it, since the supercell and its k-point often have less symmetry than the defect. Where they split like nuclei by more than that, the group found is too low. A shell is the nuclei of one element that lie about as far from the defect's middle and whose principal values match within about 5% of the largest, by symmetry or by chance. Its values are their mean, and its place, neighbours and axis are those of one of them. Only the defect's own atoms, those with the most spin and the most strongly coupled are given, and none that lies nearly as close to the defect's image in the next cell. The values are for one frozen structure, whose spin can be gathered on fewer atoms than ESR finds. A real centre that hops or tunnels between like distortions shows their average, and one on another of the host's sites may differ.", "approximate_point_group": "C3v", "shells": [{"nucleus": "¹⁷⁷Hf", "count": 1, "role": "the defect's own and the one with the most spin in HSE06", "caution": "Some of these results are doubtful; see the notes after them.", "place_Å": "0.00 0.00 0.00", "neighbours": "10 Si at 2.47 to 2.82 Å", "spin_on_each_atom": {"HSE06": 0.505, "DD-PBE0": 0.423, "r²SCAN": 0.457, "PBEsol": 0.312, "PBEsol on the mesh": 0.395}, "spin_in_its_sphere_in_HSE06": {"s": 0.003, "p": 0.003, "d": 0.375}, "isotropic_a_MHz": {"HSE06": -3.66, "DD-PBE0": 0.27, "r²SCAN": 6.61}, "axial_b_MHz": {"HSE06": -1.92, "DD-PBE0": -1.89, "r²SCAN": -1.4, "PBEsol": -1.54, "PBEsol on the mesh": -1.95}, "principal_values_in_HSE06_MHz": [-7.49, -1.74, -1.74], "axis_of_b_in_HSE06": "0.58 0.58 -0.58", "notes_on_the_results": {"caution": ["Between the one k-point and the mesh, PBEsol differs by over a third in this shell's largest hyperfine coupling, so every method is rough there."]}}, {"nucleus": "²⁹Si", "count": 3, "place_Å": "-2.80 -2.80 -2.78", "from_the_nearest_atom_with_the_most_spin_Å": 4.83, "neighbours": "4 Si at 2.31 to 2.36 Å", "spin_on_each_atom": {"HSE06": 0.012, "DD-PBE0": 0.014, "r²SCAN": 0.012, "PBEsol": 0.015, "PBEsol on the mesh": 0.016}, "spin_in_its_sphere_in_HSE06": {"s": 0.003, "p": 0.001, "d": 0.002}, "isotropic_a_MHz": {"HSE06": -14.2, "DD-PBE0": -13.1, "r²SCAN": -13.7, "PBEsol": -10.7, "PBEsol on the mesh": -11.5}, "axial_b_MHz": {"HSE06": -0.42, "DD-PBE0": -0.47, "r²SCAN": -0.44, "PBEsol": -0.49, "PBEsol on the mesh": -0.42}, "principal_values_in_HSE06_MHz": [-15.1, -13.9, -13.8], "axis_of_b_in_HSE06": "0.62 0.62 0.48"}, {"nucleus": "²⁹Si", "count": 3, "place_Å": "-1.44 -1.44 -1.48", "from_the_nearest_atom_with_the_most_spin_Å": 2.52, "neighbours": "4 Si at 2.31 to 2.46 Å and 1 Hf at 2.52 Å", "spin_on_each_atom": {"HSE06": 0.053, "DD-PBE0": 0.053, "r²SCAN": 0.047, "PBEsol": 0.05, "PBEsol on the mesh": 0.06}, "spin_in_its_sphere_in_HSE06": {"s": 0.002, "p": -0.005, "d": 0.012}, "isotropic_a_MHz": {"HSE06": -11.6, "DD-PBE0": -15.0, "r²SCAN": -9.59, "PBEsol": -18.9, "PBEsol on the mesh": -16.1}, "axial_b_MHz": {"HSE06": -1.17, "DD-PBE0": -0.79, "r²SCAN": -1.34, "PBEsol": -0.33, "PBEsol on the mesh": -0.47}, "principal_values_in_HSE06_MHz": [-14.0, -10.9, -9.97], "axis_of_b_in_HSE06": "0.59 0.59 0.56"}, {"nucleus": "²⁹Si", "count": 3, "place_Å": "-0.01 -2.77 0.01", "from_the_nearest_atom_with_the_most_spin_Å": 2.77, "neighbours": "4 Si at 2.34 to 2.46 Å and 1 Hf at 2.77 Å", "spin_on_each_atom": {"HSE06": 0.122, "DD-PBE0": 0.115, "r²SCAN": 0.123, "PBEsol": 0.099, "PBEsol on the mesh": 0.105}, "spin_in_its_sphere_in_HSE06": {"s": 0.001, "p": 0.035, "d": 0.002}, "isotropic_a_MHz": {"HSE06": -2.28, "DD-PBE0": -1.21, "r²SCAN": -4.94, "PBEsol": -1.83, "PBEsol on the mesh": -2.74}, "axial_b_MHz": {"HSE06": -5.79, "DD-PBE0": -5.4, "r²SCAN": -5.93, "PBEsol": -4.61, "PBEsol on the mesh": -4.68}, "principal_values_in_HSE06_MHz": [-13.9, 3.96, 3.06], "axis_of_b_in_HSE06": "0.71 0.00 0.71"}, {"nucleus": "²⁹Si", "count": 6, "place_Å": "-1.39 4.10 -1.37", "from_the_nearest_atom_with_the_most_spin_Å": 4.54, "neighbours": "4 Si at 2.33 to 2.35 Å", "spin_on_each_atom": {"HSE06": 0.01, "DD-PBE0": 0.01, "r²SCAN": 0.009, "PBEsol": 0.011, "PBEsol on the mesh": 0.011}, "spin_in_its_sphere_in_HSE06": {"s": 0.002, "d": 0.001}, "isotropic_a_MHz": {"HSE06": -10.4, "DD-PBE0": -11.2, "r²SCAN": -10.4, "PBEsol": -11.9, "PBEsol on the mesh": -9.38}, "axial_b_MHz": {"HSE06": -0.14, "DD-PBE0": -0.12, "r²SCAN": -0.09, "PBEsol": -0.11, "PBEsol on the mesh": -0.18}, "principal_values_in_HSE06_MHz": [-10.7, -10.3, -10.2], "axis_of_b_in_HSE06": "-0.35 0.71 -0.61"}, {"nucleus": "²⁹Si", "count": 1, "place_Å": "1.43 1.43 -1.43", "from_the_nearest_atom_with_the_most_spin_Å": 2.47, "neighbours": "4 Si at 2.32 to 2.49 Å and 1 Hf at 2.47 Å", "spin_on_each_atom": {"HSE06": 0.039, "DD-PBE0": 0.039, "r²SCAN": 0.036, "PBEsol": 0.038, "PBEsol on the mesh": 0.046}, "spin_in_its_sphere_in_HSE06": {"s": -0.002, "p": -0.004, "d": 0.007}, "isotropic_a_MHz": {"HSE06": 7.49, "DD-PBE0": 5.22, "r²SCAN": 9.06, "PBEsol": 3.02, "PBEsol on the mesh": 3.86}, "axial_b_MHz": {"HSE06": -0.4, "DD-PBE0": -0.2, "r²SCAN": -0.37, "PBEsol": 0.02, "PBEsol on the mesh": -0.02}, "principal_values_in_HSE06_MHz": [7.89, 7.89, 6.7], "axis_of_b_in_HSE06": "0.58 0.58 -0.58"}, {"nucleus": "²⁹Si", "count": 6, "place_Å": "-4.11 4.09 1.35", "from_the_nearest_atom_with_the_most_spin_Å": 5.95, "neighbours": "4 Si at 2.35 to 2.36 Å", "spin_on_each_atom": {"HSE06": 0.007, "DD-PBE0": 0.008, "r²SCAN": 0.008, "PBEsol": 0.01, "PBEsol on the mesh": 0.008}, "spin_in_its_sphere_in_HSE06": {"s": 0.001, "p": 0.002}, "isotropic_a_MHz": {"HSE06": -6.55, "DD-PBE0": -7.07, "r²SCAN": -7.02, "PBEsol": -7.81, "PBEsol on the mesh": -8.4}, "axial_b_MHz": {"HSE06": -0.36, "DD-PBE0": -0.41, "r²SCAN": -0.44, "PBEsol": -0.48, "PBEsol on the mesh": -0.28}, "principal_values_in_HSE06_MHz": [-7.27, -6.24, -6.15], "axis_of_b_in_HSE06": "0.70 -0.68 0.21"}, {"nucleus": "²⁹Si", "count": 3, "place_Å": "2.82 -0.02 0.02", "from_the_nearest_atom_with_the_most_spin_Å": 2.82, "neighbours": "4 Si at 2.33 to 2.48 Å and 1 Hf at 2.82 Å", "spin_on_each_atom": {"HSE06": 0.072, "DD-PBE0": 0.068, "r²SCAN": 0.071, "PBEsol": 0.06, "PBEsol on the mesh": 0.064}, "spin_in_its_sphere_in_HSE06": {"p": 0.012, "d": 0.003}, "isotropic_a_MHz": {"HSE06": 2.4, "DD-PBE0": 2.17, "r²SCAN": 1.05, "PBEsol": 0.96, "PBEsol on the mesh": 0.81}, "axial_b_MHz": {"HSE06": -2.14, "DD-PBE0": -1.91, "r²SCAN": -2.21, "PBEsol": -1.51, "PBEsol on the mesh": -1.76}, "principal_values_in_HSE06_MHz": [4.97, 4.12, -1.88], "axis_of_b_in_HSE06": "0.26 0.68 -0.68"}], "agreement_between_methods": {"about": "Each is against HSE06. The overlap is 1 − Σ|s − s′|/Σ(|s| + |s′|) over all atoms, and is 1 where their spins are the same. The counts and the mean are over the shells above that have a principal value of 5 MHz or more in HSE06, and the mean is of the changes' sizes, in the principal value whose axis lies nearest to that of HSE06's largest.", "DD-PBE0": {"overlap_of_the_atoms'_spins": 0.94, "shells_with_the_same_sign_of_a": "6 of 7", "same_strongest_shell": false, "mean_change_in_the_largest_principal_value_percent": 20}, "r²SCAN": {"overlap_of_the_atoms'_spins": 0.96, "shells_with_the_same_sign_of_a": "6 of 7", "same_strongest_shell": false, "mean_change_in_the_largest_principal_value_percent": 31}, "PBEsol": {"overlap_of_the_atoms'_spins": 0.84, "shells_with_the_same_sign_of_a": "7 of 7", "same_strongest_shell": false, "mean_change_in_the_largest_principal_value_percent": 30}}, "host_crystal": {"space_group": "Fd-3m", "primitive_cell_Å": ["0.0000 2.7221 -2.7221", "-2.7221 -2.7221 0.0000", "0.0000 2.7221 2.7221"], "supercell_matrix": [[-3, -6, -3], [-3, 0, 3], [-3, 0, -3]], "nearest_image_Å": 16.3}, "run_times": ["a rough start in PBEsol or PBEsol+U, an HSE06 relaxation, and the couplings in HSE06 and then in the three other methods, and in PBEsol on a mesh, in VASP (217 atoms): 4,356 s on 32 vCPUs (Intel Xeon).", "a rough start in PBEsol or PBEsol+U and an HSE06 relaxation of the other state, in VASP (217 atoms): 3,113 s on 32 vCPUs (AMD EPYC)."]}